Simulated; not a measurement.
{"series": "A molecule breaks one of a surface atom's bonds (the etchant: Cl₂; the proton's relay: none; the surface: Si₀.₅Ge₀.₅(100)-(2×1), with one H on each dimer atom; the site: 3; the atom's end groups: H; the atom's bonds to the solid: 3; the kind of bond: one to the solid)", "what_changes": "the bond", "about": "These values are gathered from the members' own records, and the series may have further members that aren't given here. A pair of members is compared in the methods that have both. The methods disagree on it if two put it in opposite orders, each by more than any stated margin, and it's otherwise too close to tell if one is within that margin. Signs are counted likewise. A percentage is null where the mean size is within the margin. Agreement between methods doesn't show that they're right.", "quantities": [{"quantity": "the adsorption energy, in eV", "methods_and_checks": [{"for": ["to *Si (a back bond)"], "about": "Plane-wave PAW DFT on slabs in the DFT code, with no zero-point terms. A learned potential proposed the structures, r²SCAN+rVV10 converged them, and any other method is a single point on those. Where 17 saddles from the same search were set against experiments, mostly for small molecules on silicon and metals, r²SCAN+rVV10's energy from the gas was off by 0.38 eV on average (70% of their mean size), and too low in 16. Against seven measured activation energies of eliminations from silanes, halodisilanes and germanes in the gas, r²SCAN+rVV10 with zero-point terms was off by 0.18 eV on average (8%), and missed our mark on the changes between like reactions (0.28 eV off, or about 100% of their mean size). On those molecules ωB97M-V (7%) and CCSD(T) (5%) met our marks. The highest step of one atom's removal didn't predict the measured activation energies of eight whole etches of Si and SiO₂, and missed our mark. Three of those, all by halogens or their atoms, had a stage for which no path to a stable product was found, and the other five were off by 0.8 eV on average (about 80%). RPBE has no dispersion term, so can put a state that dispersion binds, as it does a large adsorbed molecule, far too high. The methods' agreement is therefore also counted without it."}, {"for": ["to *SiH (a dimer bond)"], "about": "Plane-wave PAW DFT on slabs in the DFT code, with no zero-point terms. A learned potential proposed the structures, r²SCAN+rVV10 converged them, and any other method is a single point on those. Where 17 saddles from the same search were set against experiments, mostly for small molecules on silicon and metals, r²SCAN+rVV10's energy from the gas was off by 0.38 eV on average (70% of their mean size), and too low in 16. Against seven measured activation energies of eliminations from silanes, halodisilanes and germanes in the gas, r²SCAN+rVV10 with zero-point terms was off by 0.18 eV on average (8%), and missed our mark on the changes between like reactions (0.28 eV off, or about 100% of their mean size). On those molecules ωB97M-V (7%) and CCSD(T) (5%) met our marks. The highest step of one atom's removal didn't predict the measured activation energies of eight whole etches of Si and SiO₂, and missed our mark. Three of those, all by halogens or their atoms, had a stage for which no path to a stable product was found, and the other five were off by 0.8 eV on average (about 80%). RPBE has no dispersion term, so can put a state that dispersion binds, as it does a large adsorbed molecule, far too high. The methods' agreement is therefore also counted without it. A value “on a cluster” is a hybrid's on the slab, corrected to the named method on a cluster that is cut from it, and so isn't independent of that hybrid's."}], "members": [{"member": "to *Si (a back bond)", "note": "Its own record lists a doubt.", "r²SCAN+rVV10": -0.3, "HSE06-D3(BJ)": -0.3, "rev-vdW-DF2": -0.33, "RPBE": 0.07}, {"member": "to *SiH (a dimer bond)", "note": "Its own record lists a doubt. A search for the etchant's first reaction there has a record of its own.", "r²SCAN+rVV10": -0.3, "HSE06-D3(BJ)": -0.3, "rev-vdW-DF2": -0.33, "RPBE": 0.09, "ωB97M-V on a cluster": -0.15}], "agreement": {"margin": 0.03, "all methods but RPBE and ωB97M-V on a cluster": {"on_each_member's_sign": {"agree": 2, "disagree": 0}, "on_each_pair's_order": {"agree": 0, "disagree": 0, "too_close_to_tell": 1}}, "all methods": {"on_each_member's_sign": {"agree": 0, "disagree": 2}, "on_each_pair's_order": {"agree": 0, "disagree": 0, "too_close_to_tell": 1}}, "HSE06-D3(BJ) against r²SCAN+rVV10": {"on_each_member's_sign": {"agree": 2, "disagree": 0}, "on_each_pair's_order": {"agree": 0, "disagree": 0, "too_close_to_tell": 1}, "mean_difference": 0.0, "mean_absolute_difference_as_percent_of_the_mean_size": 0.0, "mean_absolute_difference_in_changes_between_members_as_percent_of_their_mean_size": null}, "rev-vdW-DF2 against r²SCAN+rVV10": {"on_each_member's_sign": {"agree": 2, "disagree": 0}, "on_each_pair's_order": {"agree": 0, "disagree": 0, "too_close_to_tell": 1}, "mean_difference": -0.03, "mean_absolute_difference_as_percent_of_the_mean_size": 10.0, "mean_absolute_difference_in_changes_between_members_as_percent_of_their_mean_size": null}, "RPBE against r²SCAN+rVV10": {"on_each_member's_sign": {"agree": 0, "disagree": 2}, "on_each_pair's_order": {"agree": 0, "disagree": 0, "too_close_to_tell": 1}, "mean_difference": 0.38, "mean_absolute_difference_as_percent_of_the_mean_size": 126.7, "mean_absolute_difference_in_changes_between_members_as_percent_of_their_mean_size": null}}}]}